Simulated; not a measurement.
{"formula": "LaVO4", "space_group": "P4/nbm", "property": "band gap", "method": {"name": "HSE06, without phonons or spin–orbit coupling, but for the values that name the coupling", "program": "dft"}, "caution": "The crystal's structure or ground state is in some doubt; see the notes after the results.", "structure": {"origin_choice": 2, "cell": {"a": 5.789, "c": 4.788}, "sites": [["La", "2a", 0.25, 0.25, 0], ["V", "2d", 0.75, 0.25, 0.5], ["O", "8m", 0.0877, 0.9123, 0.2705]], "relaxed_in": "r²SCAN", "starting_structure": "a guess, made by putting other elements into a known structure and scaling its cell"}, "values": {"band_gap_eV": 4.05, "gap_type": "indirect", "valence_top_at": "Z", "conduction_bottom_at": "Γ", "least_direct_gap_eV": 4.09, "least_direct_gap_at": "Γ", "band_gap_with_spin_orbit_eV": 4.04}, "measured": ["Measured on LaVO4 (monoclinic monazite, P21/c): band gap 3.4 eV (powder, 300 K, diffuse reflectance).", "Measured on LaVO4 (monoclinic monazite, P21/c): band gap 3.5 eV (powder).", "Measured on LaVO4 (P21/c): optical gap 3.4 eV (roughly, from a Tauc plot that assumes an indirect gap, at room temperature, by diffuse reflectance, on a polycrystal)."], "ground_state": {"method": "r²SCAN", "program": "dft", "energy_above_hull_meV_per_atom": 69, "band_gap_eV": 2.93, "magnetic_order": "none"}, "notes_on_the_results": {"notes": ["The gap with spin–orbit coupling is HSE06's, less the 0.01 eV that the coupling takes from the gap in r²SCAN on this structure.", "The remaining notes are on the crystal's structure and ground state.", "The crystal's relaxation began in space group P2/c with 12 atoms in the primitive cell, and ended within 0.03 Å of the higher symmetry of space group P4/nbm.", "The crystal lies 69 meV per atom above another structure of this formula, one from the Materials Project in space group I4_1/amd.", "Another structure of this formula, a measured one (COD 2300278) in space group P2_1/c, lies 59 meV per atom below the crystal."], "on_the_method": {"known_error": "In our tests on 35 oxides of early transition metals to which it gave over 4 eV, HSE06's gap was always wider than the measured one, mostly an edge of absorption, by 1.0 eV on average."}}, "run_times": {"this_property": ["HSE06 single point with band energies (12 atoms, 54 k-points, bands at 8 k-points): 19 s on 16 vCPUs (AMD EPYC).", "r²SCAN+SOC single point with band energies (12 atoms, 54 k-points, with a search for the band edges over many further k-points): 12 s on 16 vCPUs (AMD EPYC).", "Together these used 8.3 vCPU-minutes.", "Of these, the runs added for a study of the band edges with spin–orbit coupling (methods run: r²SCAN+SOC) used 3.2 vCPU-minutes.", "A calculation may also rest on runs that weren't added for it."]}}